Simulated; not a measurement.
{"formula": "Sr3Fe2O5Cl2", "space_group": "I4/mmm", "property": "dielectric response", "method": {"name": "r²SCAN+U (U = 2.5 eV on Fe) finite displacements for the vibrations and the Born charges, by forces and Berry phases, and HSE06 perturbation theory for the electronic permittivity, at 0 K, in its magnetic order and averaged over that order's domains", "program": "dft", "known_error": "In our tests of this method on magnetic insulators in which HSE06 gave a value, most of them with a U, the electronic permittivity was typically 5% from the measured one (12 crystals, whose mean errors reached 10%), and the static one typically 7% (15, many measured at room temperature, whose mean errors reached 21%)."}, "notes": ["Perturbation theory here doesn't take r²SCAN with spin, so the electronic permittivity is HSE06's, on the same structure.", "The indices and the reflectance, at normal incidence, hold well below the gap and above the vibrations, and the polarisability is by Clausius and Mossotti's relation. A single permittivity is a mean over directions, and the single index and the reflectance follow from the mean electronic permittivity. The principal indices are listed lowest first, and the birefringence is their spread.", "Tensors have x along a and y in the plane of a and b, and a Born tensor is that of the atom at its site's listed position, with a row for each direction of the field. An element's sites are numbered in the structure's order.", "The listed frequencies are harmonic, at Γ and transverse, with each degenerate set given once. Stability away from Γ wasn't calculated.", "The remaining notes are on the crystal's structure and ground state.", "In our tests on oxides, the gap in r²SCAN with a U missed measured ones by 0.5 eV on average, and was about as often too wide as too narrow.", "r²SCAN+U can choose the wrong magnetic order, or give one to a crystal that really has none."], "values": {"static_permittivity": 18.3, "electronic_permittivity": 4.08, "ionic_permittivity": 14.3, "refractive_index": 2.02, "principal_refractive_indices": [1.947, 2.054, 2.054], "birefringence": 0.106, "reflectance_below_the_gap": 0.114, "electronic_polarisability_Å3_per_formula_unit": 22.6, "static_permittivity_tensor": [[20.1, 0, 0], [0, 20.1, 0], [0, 0, 14.8]], "electronic_permittivity_tensor": [[4.22, 0, 0], [0, 4.22, 0], [0, 0, 3.79]], "born_charges_e": [{"site": "Sr1", "mean": 2.35, "tensor": [[2.53, 0, 0], [0, 2.53, 0], [0, 0, 1.98]]}, {"site": "Sr2", "mean": 2.51, "tensor": [[2.42, 0, 0], [0, 2.42, 0], [0, 0, 2.69]]}, {"site": "Fe", "mean": 3.63, "tensor": [[4.19, 0, 0], [0, 4.19, 0], [0, 0, 2.52]]}, {"site": "O1", "mean": -1.94, "tensor": [[-1.63, 0, 0], [0, -1.63, 0], [0, 0, -2.55]]}, {"site": "O2", "mean": -2.5, "tensor": [[-3.78, 0, 0], [0, -2.07, 0], [0, 0, -1.64]]}, {"site": "Cl", "mean": -1.35, "tensor": [[-1.21, 0, 0], [0, -1.21, 0], [0, 0, -1.64]]}], "infrared_active_frequencies_cm-1": [79, 103, 146, 162, 177, 182, 243, 290, 380, 523, 769], "permittivity_that_each_adds": [3.95, 2.64, 0.14, 0.01, 1.51, 0.51, 0.43, 3.98, 0.43, 0.59, 0.07], "other_optical_frequencies_cm-1": [72, 113, 171, 193, 207, 234, 246, 272, 291, 467, 519], "highest_polar_longitudinal_frequency_cm-1": 793}, "structure": {"cell": {"a": 3.953, "c": 23.923}, "sites": [["Sr", "2a", 0, 0, 0], ["Sr", "4e", 0, 0, 0.1559], ["Fe", "4e", 0, 0, 0.4215], ["O", "2b", 0, 0, 0.5], ["O", "8g", 0, 0.5, 0.0894], ["Cl", "4e", 0, 0, 0.2959]], "relaxed_in": "r²SCAN+U (U = 2.5 eV on Fe)", "starting_structure": "a measured one from the Crystallography Open Database"}, "ground_state": {"method": "r²SCAN+U", "program": "dft", "energy_above_hull_meV_per_atom": 0, "magnetic_order": "antiferromagnetic"}, "notes_on_the_results": {"notes": ["Of the 14.3 that the ions add to the mean permittivity, 3.98 comes from the vibration at 290 cm⁻¹ (kinetic energy 74% O and 23% Fe), 3.95 from that at 79 cm⁻¹ (90% Sr) and 2.64 from that at 103 cm⁻¹ (49% Cl and 48% Sr). The polar vibrations' mean frequency, weighted by what each adds and taken over inverse squares, is 119 cm⁻¹.", "The lowest optical vibration's kinetic energy is 60% Sr, 15% Fe, 13% Cl and 12% O, and the highest one's 92% O.", "The structure's symmetry forbids piezoelectricity.", "For comparison, the crystal was relaxed again and calculated wholly in PBEsol, with a U of 3.5 eV on Fe. Its volume there is 2.3% smaller. Its gap on the k-mesh is then 2.05 eV. That gives a mean electronic permittivity of 5.06 and a static one of 22.3, with the lowest vibration at 69 cm⁻¹. That relaxation, and any run in PBEsol with phonons or Berry phases, count in this record's times, but not in its values."]}, "run_times": {"this_property": ["r²SCAN+U finite-difference Γ-point phonons with their ground state (24 atoms, 48 k-points, spin-polarised): 7.1 min on 16 vCPUs (AMD EPYC).", "r²SCAN+U single point with Berry-phase polarisation, 17 runs (24 atoms, 6×6×6 k-mesh, spin-polarised): 24 s to 1.8 min each on 16 vCPUs (AMD EPYC), summing to 19 min.", "HSE06 single point (24 atoms, 24 k-points, spin-polarised): 58 s on 16 vCPUs (AMD EPYC).", "HSE06 DFPT permittivity and Born charges with their ground state (24 atoms, 24 k-points, further k-points of its own for the field's response, spin-polarised): 6.4 min on 32 vCPUs (AMD EPYC).", "PBEsol+U single point (24 atoms, 32 k-points, spin-polarised): 19 s on 4 vCPUs (AMD EPYC).", "PBEsol+U single point (24 atoms, 100 k-points, spin-polarised): 16 s on 16 vCPUs (AMD EPYC).", "PBEsol+U relaxation (24 atoms, 32 k-points, spin-polarised, 7 steps): 18 s on 16 vCPUs (Intel Xeon).", "PBEsol+U single point with band energies, 2 runs (24 atoms, 100 k-points, spin-polarised): 22 s (bands at 51 k-points) and 33 s (bands at 45 k-points) on 16 vCPUs (AMD EPYC).", "PBEsol+U DFPT Γ-point phonons, permittivity and Born charges with their ground state (24 atoms, 48 k-points, further k-points of its own for the field's response, spin-polarised): 2.1 min on 16 vCPUs (AMD EPYC).", "Together these used 12 vCPU-hours."]}}